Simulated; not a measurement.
{"property": "capture of carriers at a defect's level", "host": "Hf₀.₅Zr₀.₅O₂ in hafnia's polar orthorhombic form, with Hf and Zr in alternate (001) planes", "formula": "HfZrO4", "space_group": "Pc", "defect": "Al on a site of Zr next to Y on a site of Zr", "symbol": "Al_Zr–Y_Zr", "level": "(+1/0)", "series": ["Capture at the levels of Al_Zr–Y_Zr in Hf₀.₅Zr₀.₅O₂ in hafnia's polar orthorhombic form, with Hf and Zr in alternate (001) planes", "Capture at the (+1/0) level of Al_Zr in Hf₀.₅Zr₀.₅O₂ in hafnia's polar orthorhombic form, with Hf and Zr in alternate (001) planes, alone and with a neighbouring defect", "Capture at the (+1/0) level of Y_Zr in Hf₀.₅Zr₀.₅O₂ in hafnia's polar orthorhombic form, with Hf and Zr in alternate (001) planes, alone and with a neighbouring defect"], "method": "Every value is calculated by DFT, and not measured, in our plane-wave PAW DFT code. Each is under its method's name: the screened hybrid HSE06; DD-r²SCAN, which is r²SCAN with a share of 1/ε∞ = 0.205 of unscreened exact exchange; the middle-range hybrid HISS; or plain r²SCAN, whose gap is too narrow. The cell has 144 sites, on r²SCAN's lattice, with one mean-value k-point and smooth cutoffs centred on 510 eV (HSE06 and HISS) and 540 eV (DD-r²SCAN and r²SCAN). Each charge's start came from a search of many sites, shapes and spins in r²SCAN and HSE06, on an earlier build. HSE06 relaxed those starts. To find two states that a downhill path joins, one charge's structure is then given the other charge and relaxed. Each method relaxed both states at those spins, and followed each along the line through the minima, with closed shells kept unpolarised. Lower electronic states were searched for at both minima's structures, and not at the other points. The points take a looser SCF tolerance than the default, which moved a test's energy by under 0.2 meV. Where the carrier leaves its orbital on the defect, the difference of the two curves is extended as a straight line. Levels have Kumagai and Oba's correction (Phys. Rev. B 89, 195205), and count from that method's own band edges. The ions beyond the cell are added, as a second vibration that a point charge displaces, to the relaxation energies, Huang–Rhys factors, light, barriers and cross-sections. Cross-sections follow Alkauskas, Yan and Van de Walle (Phys. Rev. B 90, 075202), on each method's anharmonic curves. All take HSE06's electron–phonon coupling with the bands within 26 meV of the edge, uncorrected for the cell's charge, and a point charge's Sommerfeld factor at HSE06's harmonic mean mass. That analysis is by our own code. There is no spin–orbit coupling, dispersion term, vibrational entropy or narrowing of the gap by vibrations.", "lab_check": {"result": "This kind missed most of the marks that were set before it was compared with measurements. Only its levels passed. The figures are HSE06's, mostly for Si, Ge and GaN, and no gate oxide or silicon nitride was checked.", "levels": "Passed in HSE06 and DD-r²SCAN, and missed in the other two. 55 of 57 were found, and missed by 0.13 eV on average (10% of the gap), and by up to 0.67. DD-r²SCAN's missed by 0.13, HISS's by 0.18 and r²SCAN's by 0.28. Differences within a host missed by 0.14 eV, which is 90% of their mean size, though those over 0.2 eV had the right sign in 93% of pairs. The only three in oxides (Ga₂O₃ and ZnO) were all about 0.4 eV too shallow (34 to 71% of their depth). HSE06's gaps of GaN and AlN are 8% too narrow, and the other hybrids' 5 to 16% too wide. Oxides' gaps may be further off.", "relaxation_energies": "Missed. 20 were too large by 0.17 eV on average (53% of the measured mean), as an offset and not a factor, and the other hybrids' were larger still. In GaN about 0.07 eV of that comes from how the measured ones are defined. Changes within a host were good to 28%, and those over 0.1 eV had the right sign in 96% of pairs. Ten phonon energies were 37% too low, largely as they leave out the ions beyond the cell.", "light": "Missed. All 16 energies were too low, by 0.45 eV on average (17%; DD-r²SCAN's missed by 12% and HISS's by 11%) and by up to 1.3 in ZnO, though changes over 0.2 eV within a host all had the right sign. Ten widths in GaN were within 11% on average, but their order was unreliable.", "cross_sections": "Missed badly. 30 of 44 got a value. The 16 that release under three times their relaxation energy were off by a median factor of 10, and by up to 10⁵. The other 14 were off by a median factor of about 6,000, and by up to 10¹⁰ or more, nearly all too low, as were all 7 at attractive centres.", "barriers": "Missed. The cross-sections' own had a value for only 11, which missed by 0.02 eV on average, or as much as their size. Of the 16 classical barriers on the curves, 8 were under 0.1 eV, and the rest were 0.12 to 2.3 eV. So a high barrier or a small cross-section here doesn't show that the real capture is slow."}, "known_error": "A random sample, of 69 levels of 25 defects, was repeated in HSE06 in a cell about twice as large, at one k-point. In gaps over 2 eV the levels moved by 0.3% of the gap on average, the relaxation energies by 1.5% of their mean and the barriers by 5% of theirs. In narrower gaps those were 1.3%, 7% and 27%, the last mostly in a few cases. Cross-sections typically moved under twofold, but at worst by over 10⁵ (in Ge). By the later, fuller set of those repeats, about one in nine distances between the minima, and one in seven Huang–Rhys factors, moved by 10% or more. Searching 26 crossings in all coordinates changed their barriers by about 20% of their mean, and lowered 5 by over 0.1 eV. In a small cell, VASP's HSE06 repeated 172 sums of the two relaxation energies to 0.3% of their mean in the wider gaps, and to 0.5% in the narrower. In one more it ended in another electronic state, and was 55% higher. A barrier that rests on an extended curve is rough. Searching 61 defects again, with three times the random moves, found a lower state at 7 of their 183 stable charges (4%).", "definitions": "Q is the mass-weighted distance along the straight line from the higher charge's minimum (x = 0) to the lower's (x = 1). A charge's relaxation energy is its energy at the other's structure above its own minimum. Its phonon energy is from the cell's curvature along Q about that minimum, and its Huang–Rhys factor counts the phonons in its relaxation. A barrier on the curves is the least classical energy at which the two states meet, with the carrier at its band's edge. Tunnelling or a crossing off the line can make a real activation energy far lower, and a repulsive centre's field adds to it. Marcus's is (released − λ)²/4λ, for the mean relaxation energy λ, where the two are within twofold. A capture is inverted if it releases more than the final charge's relaxation energy. Light's energies are vertical ones, between the level and that band's edge. They're given where they lie in the gap and both charges keep the carrier on the defect, and don't show that it glows. A width is at half height, for a Gaussian. It takes one vibration along the line for all those in the cell, and so is narrower than they would give wherever soft and stiff ones both take part. A cross-section is for direct capture by many phonons alone, into one final structure, and is the coefficient over √(3kT/m), with the density-of-states mass. It leaves out capture through excited or hydrogen-like states, other vibrations, Auger capture and light, so a real one can be far larger. The carrier is taken to be in its band, though many oxides trap holes by themselves. A host's atom between the sites, with an empty site beside it, has sometimes just swung aside by about 1 Å, with its bonds whole. A small v is a vacancy.", "notes_with_values_in_HSE06_unless_they_name_another_method": ["In this host HSE06 traps a hole with no defect, about 0.35 eV from its band's edge. So a defect binds one only by as much as its level is deeper than that.", "Some of these results are doubtful; see the notes after them."], "band_gap_eV": {"HSE06": 5.62, "DD-r²SCAN": 6.33, "HISS": 6.49, "r²SCAN": 4.47}, "level_above_valence_band_eV": {"HSE06": 0.53, "DD-r²SCAN": 0.94, "HISS": 1.05, "r²SCAN": -0.06}, "distance_between_the_minima_u½Å": {"HSE06": 3.24, "DD-r²SCAN": 3.37, "HISS": 3.5, "r²SCAN": 2.13}, "longest_move_of_an_atom_Å": {"HSE06": 0.16, "DD-r²SCAN": 0.17, "HISS": 0.17, "r²SCAN": 0.1}, "part_of_each_relaxation_energy_from_ions_beyond_the_cell_eV": 0.29, "states": [{"charge": 1, "net_spin_μB": 1, "structure_in_HSE06": "One Al lies 0.47 Å from a 7-fold site of Zr, with 6 O at 1.83 to 2.19 Å. One Y lies on a 7-fold site of Zr, with 7 O at 2.20 to 2.38 Å. Those two atoms are 3.84 Å apart. Of the host's other atoms, these have drawn together: O–O from 2.73 to 1.46 Å. Of the host's other atoms, these have drawn apart: Zr–O from 2.16 to 3.27 Å.", "relaxation_is_a_rough_one_from_an_extended_curve_in": "HSE06, DD-r²SCAN and r²SCAN", "relaxation_energy_eV": {"HSE06": 0.99, "DD-r²SCAN": 1.15, "HISS": 1.32, "r²SCAN": 0.64}, "phonon_energy_meV": {"HSE06": 26, "DD-r²SCAN": 26, "HISS": 27, "r²SCAN": 21}, "Huang_Rhys_factor": {"HSE06": 31.0, "DD-r²SCAN": 36.0, "HISS": 41.0, "r²SCAN": 20.0}}, {"charge": 0, "net_spin_μB": 0, "structure_in_HSE06": "One Al lies 0.45 Å from a 7-fold site of Zr, with 6 O at 1.83 to 2.19 Å. One Y lies on a 7-fold site of Zr, with 7 O at 2.19 to 2.38 Å. Those two atoms are 3.85 Å apart. Of the host's other atoms, these have drawn together: O–O from 2.73 to 1.46 Å. Of the host's other atoms, these have drawn apart: Zr–O from 2.16 to 3.28 Å.", "relaxation_energy_eV": {"HSE06": 1.26, "DD-r²SCAN": 1.34, "HISS": 1.44, "r²SCAN": 0.79}, "phonon_energy_meV": {"HSE06": 29, "DD-r²SCAN": 29, "HISS": 29, "r²SCAN": 31}, "Huang_Rhys_factor": {"HSE06": 37.0, "DD-r²SCAN": 40.0, "HISS": 43.0, "r²SCAN": 20.0}}], "electron_capture": {"reaction": "Al_Zr–Y_Zr(+1) + e⁻ → Al_Zr–Y_Zr(0)", "centre": "attractive", "energy_released_eV": {"HSE06": 5.09, "DD-r²SCAN": 5.39, "HISS": 5.45, "r²SCAN": 4.52}, "barrier_on_the_curves_eV": {"HSE06": "over 2.5", "DD-r²SCAN": "over 2.5", "HISS": "over 2.5", "r²SCAN": "over 2.5"}, "Marcus's_barrier_eV": {"HSE06": "over 2.5", "DD-r²SCAN": "over 2.5", "HISS": "over 2.5", "r²SCAN": "over 2.5"}, "emitted_light_eV": {"HSE06": 3.82, "DD-r²SCAN": 4.05, "HISS": 4.01, "r²SCAN": 3.74}, "its_width_at_0_K_eV": {"HSE06": 0.53, "DD-r²SCAN": 0.54, "HISS": 0.55, "r²SCAN": 0.5}, "doubts_on_the_cross_section": "In HSE06 the capture releases over three times its relaxation energy, where one vibration gives far too little, and other routes usually take over. An attractive centre often captures much faster through its hydrogen-like states.", "direct_multiphonon_cross_section_at_300_K_cm²": {"HSE06": "under 1e-24", "DD-r²SCAN": "under 1e-24", "HISS": "under 1e-24", "r²SCAN": "under 1e-24"}, "in_HSE06": {"coupling_eV_per_u½Å": 0.005, "coupling_taken_at": "Al_Zr–Y_Zr(+1)", "Sommerfeld_factor_at_300_K": 9.2}}, "hole_capture": {"reaction": "Al_Zr–Y_Zr(0) + h⁺ → Al_Zr–Y_Zr(+1)", "centre": "neutral", "energy_released_eV": {"HSE06": 0.53, "DD-r²SCAN": 0.94, "HISS": 1.05, "r²SCAN": -0.06}, "barrier_rests_on_an_extended_curve_in": "HSE06, DD-r²SCAN and r²SCAN", "barrier_on_the_curves_eV": {"HSE06": 0.07, "DD-r²SCAN": 0.01, "HISS": 0.02}, "Marcus's_barrier_eV": {"HSE06": 0.08, "DD-r²SCAN": 0.02, "HISS": 0.02, "r²SCAN": 0.21}, "absorbed_light_that_frees_the_carrier_eV": {"HSE06": 1.79, "DD-r²SCAN": 2.28, "HISS": 2.49, "r²SCAN": 0.73}, "doubts_on_the_cross_section": "A value over 1.7e-14 cm² passes what s-wave scattering allows at 300 K, so it only shows that the capture is very fast.", "direct_multiphonon_cross_section_at_300_K_cm²": {"HSE06": 6e-15, "DD-r²SCAN": 4.5e-14, "HISS": 3.6e-14, "r²SCAN": 1.1e-17}, "its_range_among_the_hybrids_in_decades": 0.9, "in_HSE06": {"coupling_eV_per_u½Å": 0.043, "coupling_taken_at": "Al_Zr–Y_Zr(+1)", "Sommerfeld_factor_at_300_K": 1.0, "coefficient_at_300_K_cm³_per_s": 4.5e-08, "cross_section_cm²": {"150 K": 4.4e-15, "450 K": 7.2e-15}, "its_activation_energy_near_300_K_eV": 0.01}}, "agreement_between_methods": {"the_level_lies": {"in the gap's lower half": "HSE06, DD-r²SCAN and HISS", "outside the gap": "r²SCAN"}, "the_lower_barrier_on_the_curves_is": {"the hole's": "HSE06, DD-r²SCAN, HISS and r²SCAN"}, "the_electron's_capture_is": {"inverted": "HSE06, DD-r²SCAN, HISS and r²SCAN"}, "the_hole's_capture_is": {"not inverted": "HSE06, DD-r²SCAN, HISS and r²SCAN"}, "range_of_λ_among_the_hybrids_as_percent_of_its_mean": 20}, "atoms_in_HSE06": {"orbital_that_takes_the_carrier": "By Löwdin's projections at x = 0.5 and one k-point, which can make like atoms differ, it has 61% on O15 (mostly p), 9% on O16 (mostly p) and 6% on O14 (mostly p), and 9% on the half of the atoms that is furthest from the defect.", "bonds_and_near_distances_that_change_most_Å_from_+1_to_0": ["O15–Zr1 2.284 → 2.117", "O13–Hf1 2.142 → 2.270", "O15–Hf1 2.155 → 2.033", "Hf2–O15 2.273 → 2.162", "Zr1–O17 2.203 → 2.309", "O16–Hf3 2.189 → 2.118"], "columns": "atom | place at x = 0, in Å from the defect's middle | move to x = 1, in Å | moments at x = 0 and 1, in μB | Bader charges likewise", "about_those_places": "The cell is periodic, and some of these atoms lie nearer to each other, or to the defect's middle, by their images in the next cell than by these places."}, "curves_in_HSE06": {"columns": "x | Q in u½Å | the cell's energy in eV above its own minimum, of Al_Zr–Y_Zr(+1) | of Al_Zr–Y_Zr(0). Brackets mark a point that the curve leaves out, as one charge's electrons are changing their state there or before it, and a dash one that wasn't obtained.", "points": ["-1.73 | -5.60 | 2.605 | 6.665", "-1.27 | -4.13 | 1.403 | 4.719", "-0.84 | -2.72 | 0.604 | 3.154", "-0.42 | -1.36 | 0.148 | 1.919", "0.00 | 0.00 | 0.000 | 0.978", "0.25 | 0.81 | 0.051 | 0.560", "0.50 | 1.62 | 0.196 | 0.253", "0.75 | 2.43 | 0.410 | 0.065", "1.00 | 3.24 | (0.596) | 0.000", "1.37 | 4.44 | (0.732) | 0.149", "1.74 | 5.63 | – | 0.614", "2.10 | 6.80 | – | 1.416", "2.47 | 7.99 | – | 2.620"]}, "host_crystal": {"primitive_cell_Å": ["0.0000 5.0511 0.0000", "-0.0077 0.0000 5.0781", "5.2654 0.0000 -0.0080"], "supercell_matrix": [[-2, 1, -1], [1, -2, -1], [-1, -2, 1]], "nearest_image_Å": 12.5, "means_over_directions_in_r²SCAN": {"optical_permittivity": 4.88, "static_permittivity": 23.6, "mean_longitudinal_optical_phonon_meV": 83}, "masses_of_one_band_and_valley_in_HSE06": {"electron": {"density_of_states": 1.8, "harmonic_mean": 1.8}, "hole": {"density_of_states": 2.5, "harmonic_mean": 1.7}}}, "notes_on_the_results": {"notes_with_values_in_HSE06_unless_they_name_another_method": ["The search for starts, in HSE06 or r²SCAN, met a state well under its own lowest Al_Zr–Y_Zr(+1), at this charge or another, in which the host had rearranged further or another defect had formed. That state wasn't taken as a start.", "In r²SCAN the level lies outside the gap, so one of the two charges would give up its carrier to a band.", "With no defect, this host traps two holes in HSE06 as an O–O bond, and this level is little deeper than that, if at all. "]}, "run_times": ["HSE06 relaxation and search for lower electronic states in our DFT code, 3 runs (144 atoms): 29 to 37 s each on one H100.", "HSE06 in our DFT code: both charges' relaxations, the points of both curves, and the searches for lower electronic states (144 atoms): 231 s on one H100.", "HSE06 relaxation of the perfect supercell, and band edges in the primitive cell, in our DFT code (144 atoms): 24 s on one H200.", "HSE06 electron–phonon couplings with the band edges in our DFT code (144 atoms): 110 s on one H100.", "DD-r²SCAN in our DFT code: both charges' relaxations, the points of both curves, and the searches for lower electronic states (144 atoms): 281 s on one H100.", "DD-r²SCAN relaxation of the perfect supercell, and band edges in the primitive cell, in our DFT code (144 atoms): 24 s on one H200.", "HISS in our DFT code: both charges' relaxations, the points of both curves, and the searches for lower electronic states (144 atoms): 347 s on one H100.", "HISS relaxation of the perfect supercell, and band edges in the primitive cell, in our DFT code (144 atoms): 34 s on one H200.", "r²SCAN in our DFT code: both charges' relaxations, the points of both curves, and the searches for lower electronic states (144 atoms): 857 s on 32 vCPUs (Intel Xeon 6975P-C).", "r²SCAN relaxation of the perfect supercell, and band edges in the primitive cell, in our DFT code (144 atoms): 17 s on 32 vCPUs (AMD EPYC)."]}